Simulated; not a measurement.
{"formula": "Sn8Bi", "space_group": "I4/mmm", "property": "Mössbauer parameters", "of": {"nucleus": "119Sn"}, "method": {"name": "r²SCAN", "program": "dft", "known_error": "In our tests its isomer shifts missed 27 measured ones by 0.12 mm/s on average, and its splittings were typically a quarter off, and too large for tin(II)."}, "notes": ["The parameters are for atoms at rest. Velocities are for the γ ray of 23.87 keV. The splitting has the sign of eQVzz, for the excited level's tabulated quadrupole moment Q of −132 mb (Stone, IAEA, INDC(NDS)-0833, 2021). A site's number counts its element's sites in the structure's order.", "The isomer shift is against CaSnO₃ or SnO₂, from the density at the nucleus by a straight line that is fitted to the measured shifts of 27 sites. How well it ranks similar crystals hasn't been tested.", "Spin–orbit coupling is left out, which can move the gradients at and beside Sn and Bi. In our tests it moved some heavy elements' by next to nothing, and Bi's in Bi₂Se₃ by over half.", "The remaining notes are on the crystal's structure and ground state.", "r²SCAN puts grey tin, the reference for Sn, about 0.1 eV per atom too far below white tin, the metal (against the real difference in Mehl et al., arXiv:2010.07168). So a metal's formation energy can be about 0.1 eV too high for each Sn atom, as our fit to measured intermetallics also finds, with a wide scatter. That changes its energy above the hull only where elemental Sn is a competing phase."], "structure": {"cell": {"a": 12.221, "c": 3.343}, "sites": [["Sn", "8h", 0.3306, 0.3306, 0], ["Sn", "8i", 0.3336, 0, 0], ["Bi", "2a", 0, 0, 0]], "relaxed_in": "r²SCAN", "starting_structure": "a calculated one from the Alexandria database"}, "values": {"sites": {"Sn1": {"isomer_shift_mm_per_s": 2.91, "quadrupole_splitting_mm_per_s": -0.11}, "Sn2": {"isomer_shift_mm_per_s": 2.89, "quadrupole_splitting_mm_per_s": -0.15, "Vzz_1e21_V_per_m2": 1.64, "asymmetry": 0.65, "Vzz_axis": "along c (towards a neighbouring Sn)"}}, "mean_isomer_shift_mm_per_s": 2.9}, "ground_state": {"method": "r²SCAN", "program": "dft", "energy_above_hull_meV_per_atom": 233, "magnetic_order": "none"}, "notes_on_the_results": {"notes": ["At Sn1, a coarser mesh of k-points changes the quadrupole splitting by 0.03 mm/s.", "So its gradient, in 10²¹ V/m², isn't given as a value: Vzz = +1.37 along c (towards a neighbouring Sn) and η = 0.14.", "At Sn2, a coarser mesh of k-points changes the quadrupole splitting by 0.02 mm/s.", "By Löwdin's projections, Sn1's valence shell holds 1.70 s and 2.28 p electrons, of which the p orbital along the axis of Vzz holds 0.74 electrons, and the two across it 0.77 each on average; Sn2's valence shell holds 1.69 s and 2.29 p electrons, of which the p orbital along the axis of Vzz holds 0.75 electrons, and the two across it 0.77 each on average. These counts move charge from anions to cations, so they compare only between sites with like neighbours, and to about 0.03 electron. In our tests an imbalance of under 0.2 electron followed the gradient poorly. In a few test crystals an s electron was worth about +3.6 mm/s of shift, and a p electron −0.4."]}, "run_times": {"this_property": ["r²SCAN single point with electric field gradients (9 atoms, 1,715 k-points): 12 s on 16 vCPUs (AMD EPYC).", "r²SCAN single point with electric field gradients (9 atoms, 768 k-points): 28 s on 4 vCPUs (AMD EPYC).", "r²SCAN single point (9 atoms, 375 k-points): 24 s on 4 vCPUs (AMD EPYC).", "Together these used 6.7 vCPU-minutes."]}}